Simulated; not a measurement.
{"formula": "LaAlO3", "space_group": "R-3c", "property": "elastic stiffness", "method": {"name": "r²SCAN, from the stresses under small strains with the atoms relaxed, at 0 K", "program": "dft", "known_error": "In our tests of r²SCAN on semiconductors and insulators without moments, the bulk modulus was typically 6% from the measured one (167 crystals), and the shear modulus 4%, mostly too high (57)."}, "notes": ["The remaining notes are on the crystal's structure and ground state.", "The gap in r²SCAN is typically 20 to 30% too narrow, by our tests."], "caution": "Some of these results are doubtful; see the notes after them.", "structure": {"cell": {"a": 5.368, "c": 13.11}, "sites": [["La", "6a", 0, 0, 0.25], ["Al", "6b", 0, 0, 0], ["O", "18e", 0.4704, 0, 0.25]], "relaxed_in": "r²SCAN", "starting_structure": "a measured one from the Crystallography Open Database"}, "values": {"bulk_modulus_GPa": null, "shear_modulus_GPa": null, "young_modulus_GPa": null, "poisson_ratio": null, "elastically_stable": null, "elastic_constants_GPa": null, "density_g_per_cm3": 6.51}, "measured": ["The measured bulk modulus is 190 GPa (quoted by Tsujimoto et al., Scientific Reports, 2016).", "Crystals usually soften as they warm, so a modulus that is measured at room temperature tends to lie below the true one at 0 K.", "Measured: density 6.532 g/cm³ (perovskite, from unit-cell volume)."], "ground_state": {"method": "r²SCAN", "program": "dft", "energy_above_hull_meV_per_atom": 0, "magnetic_order": "none"}, "notes_on_the_results": {"notes": ["A strain of about 1% moves atoms by up to 0.15 Å, too far for the stresses to be taken as linear in it, so there are no reliable elastic constants. The crystal is very soft along that motion, or unstable. Atoms of the site O move furthest, one of them roughly along [21−1], under the strain ε₃ = +1%, ε₄ = +0.8%, ε₅ = −1.3% (x along a and y in the plane of a and b).", "A linear fit to the stresses all the same gives, in GPa, C₁₁ = 354, C₁₂ = 138, C₁₃ = 104, C₃₃ = 405, C₄₄ = 123, C₁₄ = 52.9 (atoms relaxed under strains of about 1%, x along a and y in the plane of a and b). Hill's mean of those gives a bulk modulus of 201 GPa and a shear modulus of 110 GPa. These numbers may be far off, and don't count as results."]}, "run_times": {"this_property": ["r²SCAN relaxation in a fixed cell for the elastic constants, 4 runs (10 atoms, 6×6×6 k-mesh): from 25 s (8 steps) to 60 s (18 steps) on 16 vCPUs (AMD EPYC), summing to 2.6 min."]}}